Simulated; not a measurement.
{"formula": "Ti4Au2Ga5", "space_group": "P2/m", "property": "relaxed structure and formation energy", "method": {"name": "r²SCAN", "program": "our DFT code", "known_error": "On alloys and other crystals with few anions or none in our tests, it missed measured formation enthalpies by 0.05 eV per atom and volumes by 1.5% on average. Its competing phases and elements may have used any of our builds. Put on one zero, their energies agreed within 0.13 meV per atom in nine of ten, but about one magnetic run in fifty ended in another state."}, "notes": ["A learned potential took the relaxation's first steps, and DFT finished it. No distortion of lower symmetry was looked for, except any that an order of spins or orbitals brings, so the crystal may be unstable against one.", "The values with spin–orbit coupling rest on a further run, with no atom moved and the spins started along c. All the others leave it out. In our tests on six compounds, our DFT code and VASP differed by 0.01 eV per atom on average in the coupling's effect on the formation energy.", "The hull is built from a list of measured and predicted phases of these elements, in the same method. Most of those were relaxed by a learned potential and then loosely by DFT, which in a few left the potential's cell as it was.", "In our tests the cohesive energies of 22 transition metals missed by 0.4 eV per atom on average, and a compound carries its elements' errors in proportion.", "The states at the Fermi level are averaged over about 0.1 eV.", "A label such as Ti1 counts that element's sites, in the structure's order.", "The formation energy is relative to ω-Ti (lower in r²SCAN than its usual form), fcc Au and α-Ga.", "Our list of phases has no other structure of this formula, so none was compared."], "caution": "Some of these results are doubtful; see the notes after them.", "structure": {"cell": {"a": 6.882, "b": 2.859, "c": 9.095, "beta": 94.63}, "sites": [["Ti", "2m", 0.2051, 0, 0.5549], ["Ti", "2m", 0.3296, 0, 0.1006], ["Au", "2n", 0.4383, 0.5, 0.3556], ["Ga", "1b", 0, 0.5, 0], ["Ga", "2n", 0.0613, 0.5, 0.2985], ["Ga", "2n", 0.3076, 0.5, 0.8382]], "relaxed_in": "r²SCAN", "before_relaxation": {"source": "a calculated one from the Alexandria database", "space_group": "P2/m", "cell": {"a": 6.945, "b": 2.853, "c": 9.203, "beta": 94.51}, "sites": [["Ti", "2m", 0.2046, 0, 0.5559], ["Ti", "2m", 0.3304, 0, 0.0998], ["Au", "2n", 0.4385, 0.5, 0.3562], ["Ga", "1b", 0, 0.5, 0], ["Ga", "2n", 0.0618, 0.5, 0.2982], ["Ga", "2n", 0.3084, 0.5, 0.8391]]}}, "values": {"formation_energy_eV_per_atom": -0.449, "energy_above_hull_meV_per_atom": 48, "cohesive_energy_eV_per_atom": 4.07, "band_gap_eV": 0.0, "states_at_fermi_level_per_eV_per_atom": 0.44, "unenhanced_sommerfeld_coefficient_mJ_per_K2_per_mol_of_atoms": 1.03, "density_g_per_cm3": 8.7, "volume_Å3_per_atom": 16.21, "magnetic_order": "antiferromagnetic", "kind_of_order_is_decided_in_this_method": true, "net_moment_μB_per_formula_unit": 0.0, "formation_energy_with_spin_orbit_eV_per_atom": -0.465, "band_gap_with_spin_orbit_eV": 0.0, "states_at_fermi_level_with_spin_orbit_per_eV_per_atom": 0.43, "dimensions_of_bonding": 3, "is_polar": false, "nearest_neighbours_Å": {"Au–Ga": 2.58, "Ga–Ga": 2.67, "Ti–Ga": 2.75}, "neighbours": {"Ti1": "6 Ga (2 at 2.75, 2 at 2.84 and 2 at 2.98 Å), 3 Ti (2 at 2.86 and 1 at 2.92 Å) and 4 Au (2 at 2.89 and 2 at 2.90 Å)", "Ti2": "8 Ga at 2.77 to 3.04 Å, 2 Au at 2.77 Å and 3 Ti (2 at 2.86 and 1 at 3.09 Å)", "Au": "2 Ga at 2.58 and 2.60 Å, 3 Au (1 at 2.69 and 2 at 2.86 Å) and 6 Ti (2 at 2.77, 2 at 2.89 and 2 at 2.90 Å)", "Ga1": "6 Ga (2 at 2.67, 2 at 2.71 and 2 at 2.86 Å) and 4 Ti at 2.77 Å", "Ga2": "1 Au at 2.60 Å, 4 Ga (1 at 2.71, 1 at 2.74 and 2 at 2.86 Å) and 6 Ti (2 at 2.75, 2 at 2.84 and 2 at 3.04 Å)", "Ga3": "1 Au at 2.58 Å, 4 Ga (1 at 2.67, 1 at 2.74 and 2 at 2.86 Å) and 6 Ti (2 at 2.78, 2 at 2.89 and 2 at 2.98 Å)"}, "lowest_mixture_of_other_formulas": [{"formula": "TiAuGa", "space_group": "P6_3mc", "share_of_atoms": 0.545, "formation_energy_eV_per_atom": -0.489, "structure_is_from": "our own calculations"}, {"formula": "Ti2Ga3", "space_group": "P4/m", "share_of_atoms": 0.455, "formation_energy_eV_per_atom": -0.507, "structure_is_from": "the Materials Project"}], "energy_above_that_mixture_meV_per_atom": 48}, "notes_on_the_results": {"notes": ["Only some starts reach its moments, and DFT often gives such a metal moments that the real one lacks, so this one's may not be real."]}, "run_times": {"relaxation_and_ground_state": ["The learned potential PET-MAD, first guess at the structure, which DFT may not use (11 atoms): 13 s on 4 vCPUs (Intel Xeon).", "Our DFT code, r²SCAN single point, 8 runs (11 atoms): from 14 s (180 k-points, light settings) to 23 s (48 k-points, spin-polarised) on 4 vCPUs (Intel Xeon), summing to 2.1 min.", "Our DFT code, r²SCAN single point, 20 runs: from 6 s (11 atoms, 480 k-points) to 80 s (11 atoms, 480 k-points, spin-polarised) on 16 vCPUs, summing to 12 min.", "Our DFT code, r²SCAN relaxation, 5 runs (11 atoms, 216 k-points, spin-polarised, 5 steps): 15 to 67 s each on 16 vCPUs, summing to 3.6 min.", "Our DFT code, r²SCAN single point with band energies (11 atoms, 480 k-points, bands at 326 k-points, spin-polarised): 2.2 min on 16 vCPUs (Intel Xeon).", "Our DFT code, r²SCAN single point with density of states (11 atoms, 120 k-points, 960-point k-mesh for the density of states, spin-polarised): 64 s on 16 vCPUs (Intel Xeon).", "Our DFT code, r²SCAN+SOC single point with density of states (11 atoms, 120 k-points, 960-point k-mesh for the density of states): 90 s on 16 vCPUs (AMD EPYC).", "Together these used 5.7 vCPU-hours."]}}